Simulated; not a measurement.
{"molecule": "CoI3", "what": "The cross section and rate for the ionisation of cobalt triiodide by electrons, with its polarisability, in the gas", "formula": "CoI3", "about": "Each species is calculated as one molecule in vacuum, in its lowest form found. Molecules are chosen to fill series, and some have never been made.", "series": ["The ions of MI3, in the gas", "The ions of CoX3, in the gas", "The ions of CoIₙ, in the gas"], "method": {"structure": "The lowest form found of the neutral, a quintet, from starts that the learned potential OrbMol-v2 proposed. It was relaxed in ωB97X-D3(BJ), in PySCF.", "cross_section": "The binary-encounter-Bethe (BEB) model of Kim and Rudd (Phys. Rev. A 50, 3954), a formula with no fitted constant, on the binding and kinetic energies of Hartree–Fock orbitals from PySCF 2.15.1. Those are in def2-TZVP. The level with the largest share (92%) of the orbital that ωB97X-D3(BJ)'s ion lacks is moved to ωB97M-V's vertical ionisation energy, as is any that lies above that, and the others keep Hartree–Fock's energies, which are often too deep. The rates depend strongly on those levels, so they're rougher than the peak. It's the total over all the ions that a collision gives, but leaves out excitation followed by autoionisation. Orbitals of like energies are listed together. Atoms beyond Ne have that basis uncontracted, and SBKJC core potentials, after Huo and Kim (Chem. Phys. Lett. 319, 576). Ionisation from those cores is left out.", "on_G₀W₀'s_levels": "The same sum, on ωB97X-D3(BJ)'s orbitals in that basis, with their binding energies from PySCF's G₀W₀ (density-fitted, by analytic continuation), and with no level moved. Each estimates a band of the photoelectron spectrum, without spin–orbit coupling, though beyond about 20 eV a real band often breaks up into satellites. Levels that DFT puts deeper than 40 eV only keep DFT's energies, and are marked so. A level's make-up is Löwdin's, in the free atoms' orbitals. Each spin has levels of its own, which only roughly stand for the ion's multiplets.", "dipole_and_polarisability": "ωB97M-V without its VV10 term, in PySCF, with all electrons in x2c-TZVPPall and diffuse functions. The polarisability is the electronic part alone, from the dipole in small static fields."}, "checks_against_measurements": ["On 1 measured peak cross section of a transition metal's compound, BEB on Hartree–Fock's levels is off by 0.30 Å² (2.0%), but that is too few to judge. BEB on G₀W₀'s levels is off by 9.7%.", "The rates, and the cross sections away from the peak, aren't checked.", "On 23 measured first photoelectron bands of transition metals' compounds (mostly closed shells), G₀W₀ is off by a mean of 0.25 eV (2.6%) and at most 0.7 eV, which passes the limit of 5% that was set beforehand. Their deeper levels aren't checked.", "On 16 measured polarisabilities (of hydrides, halides, three metallocenes and OsO4), ωB97M-V is off by a mean of 0.31 Å³ (3.6%), which passes the limit of 6% that was set beforehand, as do its trends. It had no case like this one, so this counts as unchecked."], "vertical_ionisation_energy_eV": {"ωB97M-V": 8.88, "PBE0-D3(BJ)": 8.87, "r²SCAN-D4": 8.87, "B2GP-PLYP-D3(BJ)": 8.73, "CCSD(T)": 8.95}, "Hartree–Fock_orbitals_[binding_eV,kinetic_eV,electrons]": [[9.6, 13.9, 1, "moved to the ionisation energy"], [10.4, 14.0, 1], [10.7, 15.5, 4], [10.7, 19.2, 2], [11.1, 12.1, 1], [11.3, 19.0, 2], [11.4, 12.2, 1], [12.2, 14.9, 2], [12.4, 36.3, 2], [13.6, 17.3, 1], [14.3, 15.9, 1], [20.9, 207.7, 1], [24.4, 12.3, 2], [24.4, 37.6, 2], [24.4, 141.1, 1], [25.1, 19.3, 1], [26.0, 101.9, 1], [26.6, 237.2, 2], [27.4, 208.9, 2], [82.5, 114.8, 3], [95.2, 118.4, 3], [127.0, 60.6, 1], [137.8, 61.8, 1]], "BEB_cross_section_Å²": {"10 eV": 0.153, "12 eV": 1.4, "15 eV": 4.8, "20 eV": 9.35, "30 eV": 14.2, "50 eV": 17.1, "70 eV": 17.1, "100 eV": 15.8, "200 eV": 11.8, "500 eV": 6.72, "1000 eV": 4.05}, "its_peak": {"eV": 58, "Å²": 17.3}, "BEB_rate_coefficient_for_Maxwellian_electrons_m³_per_s": {"kT = 2 eV": {"value": 7.6e-16, "with_the_methods'_highest_and_lowest_ionisation_energies": [7.5e-16, 7.8e-16]}, "kT = 3 eV": {"value": 5.8e-15, "with_the_methods'_highest_and_lowest_ionisation_energies": [5.8e-15, 5.9e-15]}, "kT = 5 eV": {"value": 3.4e-14, "with_the_methods'_highest_and_lowest_ionisation_energies": [3.4e-14, 3.4e-14]}, "kT = 10 eV": {"value": 1.5e-13, "with_the_methods'_highest_and_lowest_ionisation_energies": [1.5e-13, 1.5e-13]}}, "on_G₀W₀'s_levels": {"G₀W₀_levels_[binding_eV,kinetic_eV,electrons,make-up]": [[9.1, 14.1, 1, "100% I 5p"], [9.7, 34.3, 2, "94% I 5p"], [9.9, 14.3, 1, "100% I 5p"], [10.1, 20.5, 2, "98% I 5p"], [10.1, 28.9, 2, "87% I 5p"], [10.3, 12.3, 1, "98% I 5p"], [10.5, 14.8, 2, "96% I 5p"], [10.7, 12.6, 1, "99% I 5p"], [11.2, 15.1, 2, "97% I 5p"], [11.3, 86.4, 2, "52% I 5p, 45% Co 3d"], [11.4, 59.8, 1, "55% I 5p, 21% Co 3d"], [12.3, 164.5, 1, "77% Co 3d"], [12.5, 35.7, 1, "67% I 5p"], [14.1, 199.3, 1, "89% Co 3d"], [14.8, 212.1, 4, "95% Co 3d"], [20.9, 12.9, 2, "97% I 5s"], [21.3, 11.3, 1, "83% I 5s"], [21.4, 14.1, 2, "97% I 5s"], [21.7, 11.8, 1, "83% I 5s"], [70.6, 114.1, 3, "100% Co 3p", "DFT's"], [75.2, 116.0, 3, "100% Co 3p", "DFT's"], [108.9, 60.0, 1, "99% Co 3s", "DFT's"], [113.2, 60.7, 1, "99% Co 3s", "DFT's"]], "BEB_cross_section_Å²": {"10 eV": 0.154, "12 eV": 2.17, "15 eV": 5.83, "20 eV": 10.4, "30 eV": 15.9, "50 eV": 19.1, "70 eV": 19.1, "100 eV": 17.8, "200 eV": 13.6, "500 eV": 7.86, "1000 eV": 4.77}, "its_peak": {"eV": 59, "Å²": 19.2}, "BEB_rate_coefficient_for_Maxwellian_electrons_m³_per_s": {"kT = 2 eV": 1e-15, "kT = 3 eV": 7.2e-15, "kT = 5 eV": 4e-14, "kT = 10 eV": 1.7e-13}, "agreement": "Its first level, at 9.11 eV, is within 1% of ωB97M-V's vertical ionisation energy without its spin–orbit shift. Its peak is 11% above that on Hartree–Fock's levels, and its rate at kT = 3 eV is 23% above theirs."}, "in_ωB97M-V": {"dipole_moment_D": 0.01, "mean_polarisability_Å³": 24.3}, "atoms_in_ωB97X-D3(BJ)_Å": "Co 0.000 0.000 0.000; I -0.513 -0.142 -2.345; I 1.716 1.501 0.764; I -1.212 -1.348 1.580", "run_times": ["ωB97X-D3(BJ) relaxations of a neutral species, with its vibrations, and its single points in four functionals and with spin–orbit coupling, and its ions at that structure, its Hartree–Fock orbitals and its dipole in small fields, in PySCF (4 atoms): 1,084 s on 8 vCPUs (AMD EPYC).", "ωB97X-D3(BJ) single points of a neutral and its cation, with the neutral's Hartree–Fock orbitals and G0W0 levels, in PySCF (4 atoms): 156 s on 8 vCPUs (Intel Xeon)."]}